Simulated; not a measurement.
{"formula": "Ni2PdSe2", "space_group": "I4/mmm", "property": "Bader charges", "method": {"name": "r²SCAN, with Bader's analysis of the density", "program": "our DFT code", "known_error": "In our tests on over 100 crystals, our DFT code's and VASP's mean charges of an element differed by 0.01 e in the median, and by about 0.3 e at most, in perchlorates, where our DFT code's match a calculation with all the electrons."}, "notes": ["Sites are numbered by element in the order of the structure's list, and are given only where an element's atoms differ by 0.05 e or more.", "A Bader charge is not an oxidation state: in a salt it's usually smaller, and in an alloy it also counts how the atoms share the space.", "Our own script averages the atoms' charges, and gives any maximum of the density on a bond between two like atoms of a non-metal or metalloid to those atoms.", "Electrons between the atoms, as in an electride, count as an atom's unless the density has a maximum there."], "caution": "The crystal's structure or ground state is in some doubt; see the notes after the results.", "values": {"mean_charges_e": {"Ni": 0.4, "Pd": -0.07, "Se": -0.37}, "charges_of_unlike_sites_e": {"Pd1": 0.13, "Pd2": 0.14, "Pd3": -0.27}, "mean_basin_volumes_Å3": {"Ni": 11.1, "Pd": 17.2, "Se": 19.5}}, "structure": {"cell": {"a": 10.486, "c": 5.692}, "sites": [["Ni", "16k", 0.1527, 0.6527, 0.25], ["Pd", "2a", 0, 0, 0], ["Pd", "2b", 0, 0, 0.5], ["Pd", "4c", 0, 0.5, 0], ["Se", "8h", 0.3296, 0.3296, 0], ["Se", "8i", 0.246, 0, 0]], "relaxed_in": "r²SCAN", "starting_structure": "a calculated one from the Materials Project"}, "ground_state": {"method": "r²SCAN", "program": "our DFT code", "energy_above_hull_meV_per_atom": 19, "magnetic_order": "antiferromagnetic", "kind_of_order_is_decided_in_this_method": false}, "notes_on_the_results": {"notes": ["The remaining notes are on the crystal's structure and ground state.", "The magnetic order is undecided, since the lowest states are too close to rank with confidence. DFT often gives a metal weak moments that the real one lacks, so this one's may not be real."]}, "run_times": {"this_property": ["Our DFT code, r²SCAN single point with Bader charges (40 atoms, 160 k-points, spin-polarised): 5.4 min on 16 vCPUs (AMD EPYC)."]}}